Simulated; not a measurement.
{"formula": "CuScHfSe4", "space_group": "Imma", "property": "point defect", "of": {"defect": "Hf vacancy"}, "method": {"name": "HSE06 supercell at one k-point, with the atoms held where r²SCAN left them after a search in PBEsol, and corrected for its size", "program": "VASP 6.6.1, with our DFT code for the band gap and the permittivities, and pydefect 0.10.1 for the correction", "known_error": "This sort of defect wasn't checked systematically, but donors' levels deeper than 0.1 eV were 0.3 eV from measured ones on average, and anion vacancies' 0.5 eV; those tests had no host whose gap r²SCAN closes."}, "notes": ["Charges from +2 to −4 were calculated, in a supercell of 56 atoms whose images lie 10.9 Å apart. There, at one mean-value k-point, away from Γ, VASP relaxed 23 defect structures with PBEsol, and then, with r²SCAN, the best at each charge that the defect held. A relaxation stops, often at its first step in the second functional, once it is predicted to gain under 4 meV more in the first or 8 meV in the second, and that gain is counted. One that runs out of steps may have up to 50 meV left. The size correction (after Kumagai and Oba) uses a static permittivity of 19 to 32 by axis, from our DFT code's perturbation theory with r²SCAN. That functional gives this crystal next to no gap, so the permittivity is a rough one, from a coarse k-mesh that avoids the points of high symmetry.", "The values leave out spin–orbit coupling.", "The remaining notes are on the crystal's structure and ground state.", "r²SCAN puts Cu's and Ag's filled d levels too high, so such a compound's gap is typically 0.6 to 1.1 eV too narrow, and can close."], "caution": "Some of these results are doubtful; see the notes after them.", "structure": {"cell": {"a": 7.692, "b": 7.707, "c": 10.906}, "sites": [["Cu", "4e", 0, 0.25, 0.6198], ["Sc", "4a", 0, 0, 0], ["Hf", "4c", 0.25, 0.25, 0.25], ["Se", "8h", 0, 0.0066, 0.2494], ["Se", "8i", 0.2443, 0.25, 0.0062]], "relaxed_in": "r²SCAN", "starting_structure": "a calculated one from the Alexandria database"}, "values": {"host_band_gap_eV": 0.59}, "ground_state": {"method": "r²SCAN", "program": "our DFT code", "energy_above_hull_meV_per_atom": 0, "magnetic_order": "none"}, "notes_on_the_results": {"notes": ["VASP then ran HSE06 on three of the defect's structures and on the perfect cell, with the atoms held. Those are the states that were stable in r²SCAN or might become so, and the hybrid hasn't tested any other charge. The valence-band top is the perfect cell's highest level, moved by r²SCAN's step from its k-point to the true top, and the gap of 0.6 eV is HSE06's by our DFT code.", "As the Fermi level rises through the gap, the defect's charge seems to go from +2 to 0, then −4. (+2/0) isn't settled, and came out 0.10 eV above the valence-band top and 0.49 eV below the conduction-band bottom. It takes more than one electron at once, and there the charge +1 lies at most 0.10 eV higher (which is what a free hole adds to the charge of 0), so the size of any negative U isn't known. (0/−4) isn't settled: at a charge of −1, a further hole may well be held like the one before it, but this method can't show by how much. The charge of 0 may not be stable at all, since the state at a charge of −3 may lie lower.", "Counting from the valence-band top, the study from r²SCAN's energies, in the same gap, has (+2/0) at 0.04 eV; (0/−4) unsettled at 0.29 eV. Not all of that study's levels are settled.", "At a charge of −4, its 6 nearest Se (at first 2.66 to 2.69 Å away) move about 0.1 Å outwards. At a charge of 0, one Se atom nearby moves 2.2 Å, into the empty site, and then has 4 Se at 2.67 to 2.71 Å. At a charge of +2, one Se atom nearby moves 3.0 Å, into the empty site, and then has 5 Se at 2.44 to 2.76 Å.", "At a charge of −2 or above, the vacancy's holes can bond the anions around it in many ways. So further starting structures brought those anions together, or moved one towards the empty site. The most promising new structures, if any, were also relaxed in r²SCAN, and count where it finds them clearly lower. A still lower one isn't ruled out. That near the valence-band top, and at so high a charge, (+2/0) may not lie in the gap at all, given the error of the correction for the cell's size. Not every starting structure settled in the search for a distortion that traps a hole at a charge of −4, so a lower state at a charge of −3 may have been missed.", "These further numbers aren't settled. By HSE06's own states, at +2, 0 and −4, (0/−4) lies 0.15 eV below the conduction-band bottom.", "At a charge of 0 and +2 it has in effect become Se on Hf's site beside a vacancy of Se. No barrier to that change was calculated, so a plain vacancy may persist, with other levels. Only the nearest neighbours are listed, so longer bonds may be left out.", "The study in r²SCAN has these doubts, which the hybrid hasn't tested. With the Fermi level at the conduction-band bottom, Sc on Hf's site and a distant vacancy of Sc together cost 0.9 eV less, so there this vacancy may turn into such a pair.", "In r²SCAN the crystal's bands meet or nearly do, so its step to the valence-band top is rough."]}, "run_times": {"this_property": ["Our DFT code, r²SCAN single point (14 atoms, 3×3×3 k-mesh): 18 s on 4 vCPUs (Intel Xeon).", "Our DFT code, HSE06 single point, 2 runs (14 atoms, 48 k-points): 1.9 to 3.6 min each on 16 vCPUs (Intel Xeon).", "Our DFT code, HSE06 single point with band energies (14 atoms, 48 k-points, bands at 4 k-points): 4.6 min on 16 vCPUs (Intel Xeon).", "Our DFT code, r²SCAN single point with band energies (14 atoms, 4×4×4 k-mesh, bands at 4 k-points): 27 s on 4 vCPUs (Intel Xeon).", "Our DFT code, r²SCAN DFPT permittivity and Born charges with their ground state (14 atoms, 3×3×3 k-mesh): 7.3 min on 16 vCPUs (Intel Xeon).", "Our DFT code, r²SCAN DFPT Γ-point phonons with their ground state (14 atoms, 3×3×3 k-mesh): 34 min on 16 vCPUs (Intel Xeon).", "pydefect, finite-size charge corrections, 25 runs: 2 to 3 s each on 4 vCPUs (AMD EPYC), summing to 61 s.", "Its runs, timed or not, include those on the perfect crystal, and the semilocal search for the defect's structures."]}}